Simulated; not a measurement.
{"formula": "Hg2Sb3Br", "space_group": "C2/c", "property": "Bader charges", "method": {"name": "r²SCAN+rVV10, with Bader's analysis of the density", "program": "our DFT code", "known_error": "In our tests on over 100 crystals, our DFT code's and VASP's mean charges of an element differed by 0.01 e in the median, and by about 0.3 e at most, in perchlorates, where our DFT code's match a calculation with all the electrons."}, "notes": ["Sites are numbered by element in the order of the structure's list, and are given only where an element's atoms differ by 0.05 e or more.", "A Bader charge is not an oxidation state: in a salt it's usually smaller, and in an alloy it also counts how the atoms share the space.", "Our own script averages the atoms' charges, and gives any maximum of the density on a bond between two like atoms of a non-metal or metalloid to those atoms.", "The values leave out spin–orbit coupling.", "The remaining notes are on the crystal's structure and ground state.", "Without spin–orbit coupling, a narrow gap in r²SCAN+rVV10 of a compound of Sb, Te, Hg or Tl can be too wide as well as too narrow."], "caution": "The crystal's structure or ground state is in some doubt; see the notes after the results.", "structure": {"cell": {"a": 8.236, "b": 10.341, "c": 9.028, "beta": 102.19}, "sites": [["Hg", "8f", 0.2267, 0.1406, 0.1503], ["Sb", "4e", 0, 0.2915, 0.25], ["Sb", "8f", 0.1572, 0.4453, 0.4975], ["Br", "4e", 0, 0.8403, 0.25]], "relaxed_in": "r²SCAN+rVV10", "starting_structure": "a calculated one, made by putting other elements into a structure from the Materials Project or the Crystallography Open Database and relaxing it with the learned potential PET-OMat"}, "values": {"mean_charges_e": {"Hg": 0.06, "Sb": 0.17, "Br": -0.62}, "charges_of_unlike_sites_e": {"Sb1": 0.12, "Sb2": 0.19}, "mean_basin_volumes_Å3": {"Hg": 28.7, "Sb": 31.4, "Br": 36.3}}, "ground_state": {"method": "r²SCAN+rVV10", "program": "our DFT code", "energy_above_hull_meV_per_atom": 2, "magnetic_order": "none"}, "notes_on_the_results": {"notes": ["The remaining notes are on the crystal's structure and ground state.", "Learned potentials relaxed some other structures of this formula and put them higher, and DFT didn't calculate them, so one may still be lower."]}, "run_times": {"this_property": ["Our DFT code, r²SCAN+rVV10 single point with Bader charges (12 atoms, 120 k-points): 12 s on 16 vCPUs (AMD EPYC)."]}}